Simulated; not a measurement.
{"formula": "RbBeScTe3", "space_group": "Cmcm", "property": "orbital make-up of the electronic states", "method": {"name": "r²SCAN+rVV10, with Löwdin's projections of the states", "program": "our DFT code", "known_error": "In our tests on 61 crystals, our DFT code and VASP agreed within 0.05 eV on a centre and 1 point on a share nine times in ten, but another choice of orbitals often changes a share by 10 to 60% of itself, and typically moves a centre by 0.1 eV, or by 0.3 for an early metal's d and 0.7 for a metal's p."}, "notes": ["Our DFT code projects the states on free atoms' orbitals, made orthogonal by Löwdin's method, and our own script averages over energy, so counts and shares are approximate.", "A shell's centre is the mean energy of the middle 80% of its filled states, over all its element's atoms, and its marks are the means around their 10% and 90% points. Its count includes its share of the bonds, so a formally empty shell has one too.", "Energies are from the valence-band top, and states are counted down to −17 eV. A shell may have gaps between its marks, so its centre is a mean and needn't be a level. Weight in a distant band can pull a mark far out, and the centre too.", "The shares of the highest filled and the lowest empty state are means over any states that are degenerate with them. Those within 0.3 eV can differ, since a flatter band nearby can outweigh that state.", "The rest of the states lies in shells that aren't named, such as most elements' outer s, or in no orbital, as between the atoms. Most metals' empty p shells aren't projected on, so their neighbours' counts and shares take in part of that weight.", "The d shell of Sc is wide enough to take in part of the neighbours' states, so its weight in the filled states can be too high.", "These states are calculated without spin–orbit coupling, which would split Rb 4p and Te 5p.", "The remaining notes are on the crystal's structure and ground state.", "Without spin–orbit coupling, a narrow gap in r²SCAN+rVV10 of a compound of Sb, Te, Hg or Tl can be too wide as well as too narrow.", "With spin–orbit coupling a gap in r²SCAN+rVV10 is usually too narrow, so it needn't be nearer the real one than the gap without."], "values": {"filled_shells": {"Rb 4p": {"electrons_per_atom": 6.0, "centre_eV": -11.56, "lower_mark_eV": -11.9, "upper_mark_eV": -11.0}, "Sc 3d": {"electrons_per_atom": 1.7, "centre_eV": -2.39, "lower_mark_eV": null, "upper_mark_eV": -1.3}, "Te 5s": {"electrons_per_atom": 1.7, "centre_eV": -10.84, "lower_mark_eV": -11.8, "upper_mark_eV": -8.4}, "Te 5p": {"electrons_per_atom": 4.6, "centre_eV": -2.36, "lower_mark_eV": -4.2, "upper_mark_eV": -1.0}}, "shares_within_0.3_eV_of_the_valence_band_top_percent": {"Te 5p": 94, "Sc 3d": 3, "the rest": 2}, "shares_within_0.3_eV_of_the_conduction_band_bottom_percent": {"Sc 3d": 83, "Te 5p": 6, "the rest": 10}, "shares_of_the_highest_filled_state_percent": {"Te 5p": 99, "the rest": 1}, "shares_of_the_lowest_empty_state_percent": {"Sc 3d": 77, "Te 5p": 4, "Te 5s": 1, "the rest": 18}}, "structure": {"cell": {"a": 4.143, "b": 16.012, "c": 11.071}, "sites": [["Rb", "4c", 0, 0.2566, 0.25], ["Be", "4c", 0, 0.5376, 0.25], ["Sc", "4a", 0, 0, 0], ["Te", "4c", 0, 0.943, 0.25], ["Te", "8f", 0, 0.3794, 0.5634]], "relaxed_in": "r²SCAN+rVV10", "starting_structure": "a calculated one from the Open Quantum Materials Database"}, "ground_state": {"method": "r²SCAN+rVV10", "program": "our DFT code", "energy_above_hull_meV_per_atom": 6, "magnetic_order": "none"}, "notes_on_the_results": {"notes": ["Part of Sc 3d lies far down, among the s bands, which pull its lower mark down to −7.0 eV, so that isn't given as a value.", "The highest energy at which Rb 4p holds most of the states is −11.25 eV, with no empty range between that and the next filled states."]}, "run_times": {"this_property": ["Our DFT code, r²SCAN+rVV10 single point with density of states (12 atoms, 108 k-points, 980-point k-mesh for the density of states): 55 s on 16 vCPUs (Intel Xeon)."]}}